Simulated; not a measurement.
{"formula": "Cu2GaAlS4", "space_group": "I-42m", "property": "band gap under pressure", "method": {"name": "r²SCAN, from cells of slightly less and more volume with the shape and atoms relaxed, at 0 K", "program": "dft", "known_error": "In our tests of r²SCAN on nine mostly stiff crystals without moments, the gap's dE/d ln V was on average 1.0 eV from the measured one and its dE/dP 7 meV per GPa, though a soft crystal's error per GPa can be many times that."}, "notes": ["The remaining notes are on the crystal's structure and ground state.", "r²SCAN puts Cu's and Ag's filled d levels too high, so such a compound's gap is typically 0.6 to 1.1 eV too narrow, and can close."], "structure": {"cell": {"a": 5.249, "c": 10.704}, "sites": [["Cu", "4d", 0, 0.5, 0.25], ["Ga", "2a", 0, 0, 0], ["Al", "2b", 0, 0, 0.5], ["S", "8i", 0.2478, 0.2478, 0.3749]], "relaxed_in": "r²SCAN", "starting_structure": "a calculated one from the Alexandria database"}, "values": {"gap_slope_with_pressure_meV_per_GPa": 57.3, "gap_slope_with_log_volume_eV": -5.06, "least_direct_gap_slope_with_log_volume_eV": -5.06, "hydrostatic_bulk_modulus_GPa": 88.3}, "ground_state": {"method": "r²SCAN", "program": "dft", "energy_above_hull_meV_per_atom": 13, "band_gap_eV": 1.31, "magnetic_order": "none"}, "notes_on_the_results": {"notes": ["With 2% less and more volume (steps of 0.02 in ln V), and the shape and atoms relaxed, the pressure changes by +1.85 and −1.68 GPa, which is a bulk modulus of 88.3 GPa. Each 1% of volume changes a by 0.32% and c by 0.37%.", "The r²SCAN gap changes by +102 meV when squeezed and by −101 meV when stretched, so dE/d ln V is −5.06 eV and dE/dP is 57.3 meV per GPa.", "The gap stays direct, so the least direct gap has nearly the same slope.", "The remaining notes are on the crystal's structure and ground state.", "Another structure of this formula, one from the Materials Project in space group I-4, lies 11 meV per atom below the crystal."]}, "run_times": {"this_property": ["r²SCAN relaxation in a fixed cell, 5 runs (8 atoms, 245 k-points): from 13 s (2 steps) to 24 s (3 steps) on 4 vCPUs (AMD EPYC), summing to 85 s.", "r²SCAN single point with band energies, 3 runs (8 atoms, 75 k-points, bands at 40 k-points): 11 s each on 4 vCPUs (AMD EPYC), summing to 33 s.", "Together these used 7.9 vCPU-minutes."]}}